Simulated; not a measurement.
{"formula": "K3AcBi2S6", "space_group": "C2/m", "property": "refractive index and optical absorption", "method": {"name": "r²SCAN+rVV10 by independent particles, moved to HSE06's gap, without excitons, local fields, phonons or spin–orbit coupling", "program": "dft", "known_error": "In our tests on 54 crystals with direct gaps over 1.2 eV, it missed the refractive index measured below the gap by 3% on average, while Abbe numbers were about a quarter too high, and absorption near the edge was often only half the measured."}, "notes": ["If p, d or f levels of Bi form a band edge, spin–orbit coupling mixes them, which can brighten a weak or forbidden transition, though not one that parity forbids.", "The onsets share the error of HSE06's gap. In our tests on 56 compounds of Tl, Pb or Bi, HSE06 without spin–orbit coupling missed the measured gap by 0.5 eV on average, and was usually too wide.", "Coordinates of k are in the reciprocal axes of the conventional cell.", "The remaining notes are on the crystal's structure and ground state.", "Without spin–orbit coupling, the gap in r²SCAN+rVV10 of a compound of Pb, Bi or Po can be far wider than the real one, as it is in PbTe and Bi₂Te₃.", "With spin–orbit coupling a gap in r²SCAN+rVV10 is usually too narrow, so it needn't be nearer the real one than the gap without."], "caution": "Some of these results are doubtful; see the notes after them.", "values": {"refractive_index_at_long_wavelengths": 2.5, "electronic_permittivity": 6.23, "refractive_index_at_589_nm": 2.7, "refractive_index_at_589_nm_by_polarisation": {"perpendicular to the ab plane": 2.54, "along b": 2.77, "along a": 2.78}, "birefringence_at_long_wavelengths": 0.177, "birefringence_at_589_nm": 0.238, "abbe_number": 9.5, "onset_of_direct_absorption_at_1_per_μm_eV": 3.4, "onset_above_band_gap_eV": 0.31, "onset_of_direct_absorption_at_10_per_μm_eV": 3.47, "direct_absorption_at_589_nm_per_μm": 0, "efficiency_of_an_ideal_solar_cell_0.5_μm_thick_by_direct_absorption_percent": 1.7}, "structure": {"cell": {"a": 7.283, "b": 12.619, "c": 7.725, "beta": 108.37}, "sites": [["K", "2a", 0, 0, 0], ["K", "4g", 0, 0.3337, 0], ["Bi", "4h", 0, 0.1668, 0.5], ["Ac", "2d", 0, 0.5, 0.5], ["S", "4i", 0.2262, 0, 0.7158], ["S", "8j", 0.2447, 0.3269, 0.7152]], "relaxed_in": "r²SCAN+rVV10", "starting_structure": "a calculated one from the Alexandria database"}, "ground_state": {"method": "r²SCAN+rVV10", "program": "dft", "energy_above_hull_meV_per_atom": 0, "magnetic_order": "none"}, "notes_on_the_results": {"notes": ["Every transition is moved up by 0.36 eV, which makes the least direct gap 3.09 eV, as in HSE06. That is also its band gap.", "The transition across r²SCAN+rVV10's least direct gap, at the zone-boundary point k = (0, 0, 0.5), is forbidden or nearly so: its Kane energy 2|p|²/m is under 0.01 eV. The first transition at that point whose mean Kane energy is 1 eV or more lies 0.82 eV higher.", "Direct absorption that is under 1 per μm, but can still matter in a thick piece, begins at the least direct gap of 3.09 eV.", "The polarisations' onsets lie close together: their spread, from where one reaches 1 per μm to where all do, is 0.02 eV.", "Up to 10 eV, the mean ε₂, smoothed by 0.1 eV, has peaks of 3.8 at 3.6 eV, 15 at 4.2 eV, 16 at 4.7 eV and 6.1 at 8.1 eV.", "Sunlight (AM1.5G) offers 1.4 mA/cm² above the band gap of 3.09 eV, of which a film 500 nm thick on a mirror, with no reflection at its front, absorbs 0.7. With only the radiative loss of a perfect absorber with that gap, a film's efficiency would be 1.7%.", "Spin–orbit coupling, which is left out, narrows the least direct gap by 0.70 eV, and may move the onsets by as much. The Abbe number would be lower, with the edge so near to blue light. A solar cell's efficiency could be far from this one."]}, "run_times": {"this_property": ["HSE06 single point with band energies (12 atoms, 30 k-points, bands at 5 k-points): 30 s on 16 vCPUs (Intel Xeon).", "r²SCAN+rVV10 single point with independent-particle optics, 2 runs (12 atoms, 60 k-points): 1.9 min (1 k-point for the optics, 38 empty bands) and 25 min (73 empty bands, k·p interpolation between the k-points) on 4 vCPUs (Intel Xeon).", "Together these used 1.9 vCPU-hours."]}}